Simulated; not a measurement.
{"material": "amorphous Al₀.₇Hf₀.₃O₁N₀.₄₃ on 4H-SiC", "family": "amorphous insulators on GaN and silicon carbide", "design": {"channel": "4H-SiC", "host": "Al", "guest": "Hf", "share": 0.3, "nitrogen": 0.3}, "what": "one periodic stack of amorphous Al₀.₇Hf₀.₃O₁N₀.₄₃ and 4H-SiC(0001), with two interfaces", "formula": "Al33Hf14C120H24N23O55Si120", "method": "Quenched from the melt with the learned potential PET-MAD, and partly relaxed in r²SCAN with the channel's inner planes held. The barriers use this stack's line-up, HSE06 edges for the channel, and dielectric-dependent PBE0 edges for the vibrating glass. The channel is two mirrored halves, whose backs are capped with hydrogen and face each other across a gap.", "check_against_measurements": {"summary": "Barriers for holes were compared with 18 photoemission values from three groups, mostly of simple oxides on GaN. A change of insulator within one group's values was 0.63 eV off, against 1.03 eV for predicting no change, but among the metal oxides alone it was hardly better than predicting no change. Barriers for electrons failed the same check (1.6 eV off, no better than no change), and oxynitrides, the interface's own dipole and the other properties are unchecked.", "properties": {"barrier for holes": {"bar": "missed, with an error in a change of 0.63 eV, where 0.5 was allowed and predicting no change gives 1.03", "least_change_taken_as_resolved": "0.65 eV"}}, "failed": {"barrier for electrons": "an error in a change of 1.63 eV, against a bar of 0.50 and 1.60 for predicting no change"}}, "known_limit": "Against 12 measured cases on GaN and SiC, ten of this method's conduction edges were within about 0.8 eV, as often high as low. MgO's was about 3 eV too low, and that of an oxide of Al and Ti 1.5 eV too high. So a change in the barrier for electrons between insulators was no better than predicting none.", "caveats": ["By our own rule, a cell is partly crystallised if its cations' strongest Bragg peak is over half a perfect crystal's. Glassy ones have 0.15 to 0.4 of it, and some lie between.", "The hybrid's gaps of these glasses can miss those of real films by about 2 eV either way. Silica's is 9.9 eV against a measured 8.9 (Afanas'ev and Stesmans, 2000), and MgO's barriers on GaN are 2.3 eV for holes and 0.1 for electrons, against a measured 1.2 and 2.8 (Supardan and colleagues, 2019)."], "against_photoemission": "This very pair wasn't compared. In the check's Al₂Hf₂O₇ on 4H-SiC, the insulator's conduction edge over the channel's valence edge is 0.24 eV below one group's measured value, and the barrier for holes is 1.01 eV above one group's measured value. Nitrogen moves the valence edge, and this design may miss by another amount.", "quench_ps": 13.8, "partly_crystallised": false, "strongest_bragg_peak_of_the_cations": 0.448, "barriers_ev": {"electrons": 0.589, "holes": 1.335}, "r2scan_gap_at_one_k_point_ev": 2.864, "largest_force_left_ev_angstrom": 0.075, "structure_from_learned_potential": {"lattice_angstrom": [[9.228, 5.328, 0.0], [-9.228, 5.328, 0.0], [0.0, 0.0, 44.739]], "sites_fractional": [["Si", 0.9989, 0.5023, 0.6144], ["Si", 0.1682, 0.8364, 0.6129], ["Si", 0.9957, 0.9974, 0.6135], ["Si", 0.1654, 0.3299, 0.6152], ["Si", 0.3327, 0.669, 0.6135], ["Si", 0.3352, 0.1675, 0.6125], ["Si", 0.5004, 0.5004, 0.6141], ["Si", 0.6612, 0.828, 0.6115], ["Si", 0.5005, 0.0018, 0.6111], ["Si", 0.6709, 0.333, 0.6123], ["Si", 0.8316, 0.6667, 0.6112], ["Si", 0.8297, 0.1599, 0.6116], ["C", 0.1653, 0.6662, 0.5994], ["C", 0.3334, 0.0017, 0.5979], ["C", 0.1661, 0.1652, 0.5997], ["C", 0.3311, 0.4994, 0.6005], ["C", 0.4973, 0.8324, 0.5978], ["C", 0.5011, 0.3332, 0.599], ["C", 0.6649, 0.6641, 0.5977], ["C", 0.831, 0.9961, 0.5978], ["C", 0.6681, 0.167, 0.5974], ["C", 0.8347, 0.5009, 0.5986], ["C", 0.9994, 0.8331, 0.5985], ["C", 0.999, 0.333, 0.6008], ["Si", 0.1663, 0.6664, 0.5567], ["Si", 0.3331, 0.0004, 0.5561], ["Si", 0.1666, 0.1665, 0.5569], ["Si", 0.3328, 0.4998, 0.5573], ["Si", 0.4992, 0.8328, 0.556], ["Si", 0.5001, 0.3333, 0.5566], ["Si", 0.6662, 0.6661, 0.556], ["Si", 0.833, 0.9992, 0.5561], ["Si", 0.6669, 0.1667, 0.5558], ["Si", 0.8338, 0.5002, 0.5562], ["Si", 0.9999, 0.8336, 0.5564], ["Si", 0.0002, 0.3338, 0.5572], ["C", 0.1667, 0.5, 0.5423], ["C", 0.3333, 0.8333, 0.5423], ["C", 0.1667, 1.0, 0.5423], ["C", 0.3333, 0.3333, 0.5423], ["C", 0.5, 0.6667, 0.5423], ["C", 0.5, 0.1667, 0.5423], ["C", 0.6667, 0.5, 0.5423], ["C", 0.8333, 0.8333, 0.5423], ["C", 0.6667, 1.0, 0.5423], ["C", 0.8333, 0.3333, 0.5423], ["C", 0.0, 0.6667, 0.5423], ["C", 0.0, 0.1667, 0.5423], ["Si", 0.1667, 0.5, 0.5], ["Si", 0.3333, 0.8333, 0.5], ["Si", 0.1667, 1.0, 0.5], ["Si", 0.3333, 0.3333, 0.5], ["Si", 0.5, 0.6667, 0.5], ["Si", 0.5, 0.1667, 0.5], ["Si", 0.6667, 0.5, 0.5], ["Si", 0.8333, 0.8333, 0.5], ["Si", 0.6667, 1.0, 0.5], ["Si", 0.8333, 0.3333, 0.5], ["Si", 0.0, 0.6667, 0.5], ["Si", 0.0, 0.1667, 0.5], ["C", 0.1667, 0.6667, 0.4859], ["C", 0.3333, 0.0, 0.4859], ["C", 0.1667, 0.1667, 0.4859], ["C", 0.3333, 0.5, 0.4859], ["C", 0.5, 0.8333, 0.4859], ["C", 0.5, 0.3333, 0.4859], ["C", 0.6667, 0.6667, 0.4859], ["C", 0.8333, 0.0, 0.4859], ["C", 0.6667, 0.1667, 0.4859], ["C", 0.8333, 0.5, 0.4859], ["C", 0.0, 0.8333, 0.4859], ["C", 0.0, 0.3333, 0.4859], ["Si", 0.1667, 0.6667, 0.4437], ["Si", 0.3333, 0.0, 0.4437], ["Si", 0.1667, 0.1667, 0.4437], ["Si", 0.3333, 0.5, 0.4437], ["Si", 0.5, 0.8333, 0.4437], ["Si", 0.5, 0.3333, 0.4437], ["Si", 0.6667, 0.6667, 0.4437], ["Si", 0.8333, 0.0, 0.4437], ["Si", 0.6667, 0.1667, 0.4437], ["Si", 0.8333, 0.5, 0.4437], ["Si", 0.0, 0.8333, 0.4437], ["Si", 0.0, 0.3333, 0.4437], ["C", 1.0, 0.5, 0.4298], ["C", 0.1667, 0.8333, 0.4298], ["C", 0.0, 0.0, 0.4298], ["C", 0.1667, 0.3333, 0.4298], ["C", 0.3333, 0.6667, 0.4298], ["C", 0.3333, 0.1667, 0.4298], ["C", 0.5, 0.5, 0.4298], ["C", 0.6667, 0.8333, 0.4298], ["C", 0.5, 1.0, 0.4298], ["C", 0.6667, 0.3333, 0.4298], ["C", 0.8333, 0.6667, 0.4298], ["C", 0.8333, 0.1667, 0.4298], ["Si", 1.0, 0.5, 0.3874], ["Si", 0.1667, 0.8333, 0.3874], ["Si", 0.0, 0.0, 0.3874], ["Si", 0.1667, 0.3333, 0.3874], ["Si", 0.3333, 0.6667, 0.3874], ["Si", 0.3333, 0.1667, 0.3874], ["Si", 0.5, 0.5, 0.3874], ["Si", 0.6667, 0.8333, 0.3874], ["Si", 0.5, 1.0, 0.3874], ["Si", 0.6667, 0.3333, 0.3874], ["Si", 0.8333, 0.6667, 0.3874], ["Si", 0.8333, 0.1667, 0.3874], ["C", 0.1667, 0.6667, 0.3733], ["C", 0.3333, 0.0, 0.3733], ["C", 0.1667, 0.1667, 0.3733], ["C", 0.3333, 0.5, 0.3733], ["C", 0.5, 0.8333, 0.3733], ["C", 0.5, 0.3333, 0.3733], ["C", 0.6667, 0.6667, 0.3733], ["C", 0.8333, 0.0, 0.3733], ["C", 0.6667, 0.1667, 0.3733], ["C", 0.8333, 0.5, 0.3733], ["C", 0.0, 0.8333, 0.3733], ["C", 0.0, 0.3333, 0.3733], ["H", 0.1667, 0.6667, 0.3494], ["H", 0.3333, 0.0, 0.3494], ["H", 0.1667, 0.1667, 0.3494], ["H", 0.3333, 0.5, 0.3494], ["H", 0.5, 0.8333, 0.3494], ["H", 0.5, 0.3333, 0.3494], ["H", 0.6667, 0.6667, 0.3494], ["H", 0.8333, 0.0, 0.3494], ["H", 0.6667, 0.1667, 0.3494], ["H", 0.8333, 0.5, 0.3494], ["H", 0.0, 0.8333, 0.3494], ["H", 0.0, 0.3333, 0.3494], ["Si", 0.0019, 0.5022, 0.9984], ["Si", 0.1681, 0.8427, 0.0004], ["Si", 0.9968, 0.0045, 0.9997], ["Si", 0.1675, 0.3385, 0.999], ["Si", 0.3338, 0.6695, 0.9993], ["Si", 0.3322, 0.1729, 0.9996], ["Si", 0.5019, 0.5057, 0.0005], ["Si", 0.6657, 0.8356, 0.0012], ["Si", 0.4992, 0.0086, 0.9994], ["Si", 0.6652, 0.3399, 0.9993], ["Si", 0.8353, 0.6751, 0.9998], ["Si", 0.8338, 0.1728, 0.0003], ["C", 0.167, 0.6722, 0.0127], ["C", 0.3342, 0.0071, 0.0142], ["C", 0.1646, 0.1696, 0.0132], ["C", 0.3345, 0.5032, 0.0141], ["C", 0.4998, 0.8395, 0.013], ["C", 0.499, 0.3379, 0.0137], ["C", 0.6671, 0.6701, 0.0145], ["C", 0.8317, 0.0037, 0.0142], ["C", 0.6665, 0.1731, 0.0136], ["C", 0.8344, 0.5057, 0.0124], ["C", 0.0001, 0.8394, 0.0141], ["C", 0.0012, 0.3372, 0.0143], ["Si", 0.1666, 0.6673, 0.0556], ["Si", 0.3336, 0.0013, 0.0563], ["Si", 0.1661, 0.1671, 0.056], ["Si", 0.3333, 0.5002, 0.0562], ["Si", 0.4998, 0.8346, 0.0559], ["Si", 0.4997, 0.3339, 0.0562], ["Si", 0.6666, 0.6669, 0.0566], ["Si", 0.8334, 0.0008, 0.0565], ["Si", 0.6667, 0.1679, 0.0561], ["Si", 0.8337, 0.5008, 0.0556], ["Si", 1.0, 0.8343, 0.0564], ["Si", 0.0005, 0.3341, 0.0561], ["C", 0.1667, 0.5, 0.0702], ["C", 0.3333, 0.8333, 0.0702], ["C", 0.1667, 1.0, 0.0702], ["C", 0.3333, 0.3333, 0.0702], ["C", 0.5, 0.6667, 0.0702], ["C", 0.5, 0.1667, 0.0702], ["C", 0.6667, 0.5, 0.0702], ["C", 0.8333, 0.8333, 0.0702], ["C", 0.6667, 1.0, 0.0702], ["C", 0.8333, 0.3333, 0.0702], ["C", 0.0, 0.6667, 0.0702], ["C", 0.0, 0.1667, 0.0702], ["Si", 0.1667, 0.5, 0.1126], ["Si", 0.3333, 0.8333, 0.1126], ["Si", 0.1667, 1.0, 0.1126], ["Si", 0.3333, 0.3333, 0.1126], ["Si", 0.5, 0.6667, 0.1126], ["Si", 0.5, 0.1667, 0.1126], ["Si", 0.6667, 0.5, 0.1126], ["Si", 0.8333, 0.8333, 0.1126], ["Si", 0.6667, 1.0, 0.1126], ["Si", 0.8333, 0.3333, 0.1126], ["Si", 0.0, 0.6667, 0.1126], ["Si", 0.0, 0.1667, 0.1126], ["C", 0.1667, 0.6667, 0.1267], ["C", 0.3333, 0.0, 0.1267], ["C", 0.1667, 0.1667, 0.1267], ["C", 0.3333, 0.5, 0.1267], ["C", 0.5, 0.8333, 0.1267], ["C", 0.5, 0.3333, 0.1267], ["C", 0.6667, 0.6667, 0.1267], ["C", 0.8333, 0.0, 0.1267], ["C", 0.6667, 0.1667, 0.1267], ["C", 0.8333, 0.5, 0.1267], ["C", 0.0, 0.8333, 0.1267], ["C", 0.0, 0.3333, 0.1267], ["Si", 0.1667, 0.6667, 0.1688], ["Si", 0.3333, 0.0, 0.1688], ["Si", 0.1667, 0.1667, 0.1688], ["Si", 0.3333, 0.5, 0.1688], ["Si", 0.5, 0.8333, 0.1688], ["Si", 0.5, 0.3333, 0.1688], ["Si", 0.6667, 0.6667, 0.1688], ["Si", 0.8333, 0.0, 0.1688], ["Si", 0.6667, 0.1667, 0.1688], ["Si", 0.8333, 0.5, 0.1688], ["Si", 0.0, 0.8333, 0.1688], ["Si", 0.0, 0.3333, 0.1688], ["C", 1.0, 0.5, 0.1828], ["C", 0.1667, 0.8333, 0.1828], ["C", 0.0, 0.0, 0.1828], ["C", 0.1667, 0.3333, 0.1828], ["C", 0.3333, 0.6667, 0.1828], ["C", 0.3333, 0.1667, 0.1828], ["C", 0.5, 0.5, 0.1828], ["C", 0.6667, 0.8333, 0.1828], ["C", 0.5, 1.0, 0.1828], ["C", 0.6667, 0.3333, 0.1828], ["C", 0.8333, 0.6667, 0.1828], ["C", 0.8333, 0.1667, 0.1828], ["Si", 1.0, 0.5, 0.2251], ["Si", 0.1667, 0.8333, 0.2251], ["Si", 0.0, 0.0, 0.2251], ["Si", 0.1667, 0.3333, 0.2251], ["Si", 0.3333, 0.6667, 0.2251], ["Si", 0.3333, 0.1667, 0.2251], ["Si", 0.5, 0.5, 0.2251], ["Si", 0.6667, 0.8333, 0.2251], ["Si", 0.5, 1.0, 0.2251], ["Si", 0.6667, 0.3333, 0.2251], ["Si", 0.8333, 0.6667, 0.2251], ["Si", 0.8333, 0.1667, 0.2251], ["C", 0.1667, 0.6667, 0.2392], ["C", 0.3333, 0.0, 0.2392], ["C", 0.1667, 0.1667, 0.2392], ["C", 0.3333, 0.5, 0.2392], ["C", 0.5, 0.8333, 0.2392], ["C", 0.5, 0.3333, 0.2392], ["C", 0.6667, 0.6667, 0.2392], ["C", 0.8333, 0.0, 0.2392], ["C", 0.6667, 0.1667, 0.2392], ["C", 0.8333, 0.5, 0.2392], ["C", 0.0, 0.8333, 0.2392], ["C", 0.0, 0.3333, 0.2392], ["H", 0.1667, 0.6667, 0.2631], ["H", 0.3333, 0.0, 0.2631], ["H", 0.1667, 0.1667, 0.2631], ["H", 0.3333, 0.5, 0.2631], ["H", 0.5, 0.8333, 0.2631], ["H", 0.5, 0.3333, 0.2631], ["H", 0.6667, 0.6667, 0.2631], ["H", 0.8333, 0.0, 0.2631], ["H", 0.6667, 0.1667, 0.2631], ["H", 0.8333, 0.5, 0.2631], ["H", 0.0, 0.8333, 0.2631], ["H", 0.0, 0.3333, 0.2631], ["Al", 0.5163, 0.3658, 0.9333], ["Al", 0.4238, 0.125, 0.8421], ["O", 0.1915, 0.785, 0.7443], ["O", 0.2002, 0.5388, 0.7066], ["O", 0.8275, 0.8339, 0.9164], ["N", 0.9205, 0.1154, 0.7032], ["N", 0.6796, 0.008, 0.9141], ["Hf", 0.9297, 0.6566, 0.8224], ["O", 0.491, 0.027, 0.9627], ["O", 0.1586, 0.3101, 0.6517], ["Al", 0.8356, 0.1005, 0.889], ["Al", 0.9964, 0.3324, 0.9435], ["N", 0.3662, 0.39, 0.9125], ["O", 0.846, 0.3568, 0.9122], ["O", 0.8819, 0.3268, 0.8079], ["N", 0.9806, 0.6814, 0.6981], ["N", 0.6654, 0.0434, 0.8132], ["O", 0.3405, 0.6579, 0.9636], ["N", 0.6844, 0.3349, 0.6509], ["Al", 0.2957, 0.3164, 0.821], ["N", 0.749, 0.0871, 0.7542], ["Al", 0.5071, 0.924, 0.8386], ["O", 0.628, 0.6576, 0.8649], ["O", 0.4462, 0.9545, 0.7646], ["O", 0.9493, 0.9457, 0.7531], ["N", 0.1258, 0.6385, 0.8105], ["Al", 0.1732, 0.6877, 0.9109], ["O", 0.6952, 0.3218, 0.7682], ["O", 0.9683, 0.0926, 0.8095], ["Hf", 0.7694, 0.9283, 0.7325], ["Al", 0.5788, 0.9179, 0.7795], ["O", 0.8337, 0.6734, 0.6493], ["O", 0.9961, 0.5185, 0.6519], ["O", 0.8134, 0.1324, 0.6484], ["O", 0.803, 0.4483, 0.8537], ["O", 0.8391, 0.7025, 0.9632], ["Al", 0.7199, 0.2649, 0.8418], ["O", 0.5093, 0.684, 0.9178], ["N", 0.8319, 0.1685, 0.9617], ["O", 0.2344, 0.2916, 0.7233], ["Al", 0.3342, 0.5187, 0.9402], ["O", 0.4665, 0.4744, 0.8067], ["O", 0.4872, 0.356, 0.7571], ["N", 0.1731, 0.8505, 0.651], ["O", 0.2615, 0.0427, 0.7479], ["Hf", 0.2366, 0.8416, 0.7897], ["N", 0.6474, 0.8146, 0.6498], ["O", 0.1655, 0.007, 0.9198], ["Al", 0.5971, 0.4039, 0.7926], ["O", 0.6379, 0.9541, 0.6951], ["N", 0.5152, 0.5003, 0.6519], ["O", 0.3542, 0.1746, 0.6514], ["Al", 0.6709, 0.6633, 0.6687], ["O", 0.6791, 0.5268, 0.9169], ["Hf", 0.11, 0.1646, 0.6842], ["Hf", 0.0472, 0.8394, 0.7326], ["N", 0.1706, 0.3438, 0.9604], ["Hf", 0.1626, 0.6677, 0.6827], ["Al", 0.4987, 0.8456, 0.6672], ["Al", 0.7962, 0.8006, 0.8759], ["O", 0.6492, 0.3382, 0.9625], ["O", 0.7817, 0.8044, 0.6968], ["Al", 0.4657, 0.6266, 0.787], ["O", 0.3256, 0.2129, 0.8464], ["O", 0.4607, 0.7709, 0.8065], ["O", 0.6777, 0.8301, 0.964], ["Al", 0.5256, 0.3464, 0.6658], ["Hf", 0.6774, 0.1617, 0.6769], ["N", 0.1981, 0.4124, 0.8391], ["Al", 0.8074, 0.9706, 0.67], ["Hf", 0.1855, 0.2063, 0.9273], ["N", 0.4222, 0.7649, 0.8674], ["O", 0.569, 0.1124, 0.8619], ["Hf", 0.0688, 0.4002, 0.8751], ["O", 0.3318, 0.1791, 0.9623], ["N", 0.8067, 0.3323, 0.7065], ["Al", 0.4936, 0.8467, 0.9059], ["Al", 0.839, 0.4935, 0.6786], ["O", 0.9032, 0.7294, 0.8633], ["Al", 0.0477, 0.0188, 0.7887], ["Al", 0.7403, 0.1998, 0.7842], ["Al", 0.8331, 0.0743, 0.8307], ["O", 0.3458, 0.8647, 0.6961], ["N", 0.0541, 0.8518, 0.7972], ["Al", 0.3289, 0.0132, 0.9382], ["O", 0.8622, 0.221, 0.8584], ["N", 0.98, 0.9876, 0.6521], ["Al", 0.01, 0.8495, 0.9396], ["O", 0.7599, 0.5695, 0.7981], ["N", 0.0111, 0.2204, 0.9081], ["Hf", 0.626, 0.3298, 0.7275], ["O", 0.1233, 0.9787, 0.6978], ["O", 0.2167, 0.2031, 0.7873], ["N", 0.3329, 0.9249, 0.8316], ["N", 0.4999, 0.0051, 0.6492], ["Al", 0.2032, 0.437, 0.7357], ["O", 0.5725, 0.2631, 0.8187], ["O", 0.2078, 0.5315, 0.9122], ["O", 0.336, 0.8585, 0.9176], ["Al", 0.3718, 0.972, 0.7306], ["Al", 0.3034, 0.2251, 0.7523], ["Hf", 0.6658, 0.1859, 0.9334], ["Al", 0.0051, 0.8335, 0.6687], ["Al", 0.2418, 0.7278, 0.848], ["O", 0.336, 0.6905, 0.6509], ["Al", 0.6777, 0.6779, 0.9394], ["O", 0.8183, 0.966, 0.8628], ["O", 0.0177, 0.7021, 0.9205], ["O", 0.0298, 0.3546, 0.7536], ["Hf", 0.0958, 0.4414, 0.7986], ["Hf", 0.859, 0.5473, 0.8934], ["O", 0.486, 0.1876, 0.919], ["Al", 0.3455, 0.0062, 0.6692], ["O", 0.0039, 0.4843, 0.9625], ["O", 0.516, 0.5165, 0.9624], ["N", 0.0884, 0.6071, 0.8732], ["O", 0.6617, 0.4819, 0.6957], ["Al", 0.8057, 0.991, 0.9444], ["O", 0.603, 0.7745, 0.7615], ["O", 0.29, 0.5212, 0.7702], ["N", 0.4863, 0.1497, 0.7029], ["Al", 0.8851, 0.2381, 0.7288], ["O", 0.9801, 0.9986, 0.9616], ["O", 0.1697, 0.8728, 0.9642], ["Hf", 0.4355, 0.5715, 0.8773]]}, "structure_after_r2scan": {"lattice_angstrom": [[9.228, 5.328, 0.0], [-9.228, 5.328, 0.0], [0.0, 0.0, 44.739]], "sites_fractional": [["Si", 1.0, 0.5011, 0.6143], ["Si", 0.1692, 0.8349, 0.6133], ["Si", 0.9971, 0.9963, 0.6136], ["Si", 0.1659, 0.3284, 0.6153], ["Si", 0.3334, 0.6677, 0.6132], ["Si", 0.3363, 0.1669, 0.6128], ["Si", 0.5013, 0.4997, 0.6142], ["Si", 0.6623, 0.8279, 0.6114], ["Si", 0.5012, 0.0009, 0.6112], ["Si", 0.6723, 0.3325, 0.6126], ["Si", 0.8331, 0.6664, 0.6111], ["Si", 0.8312, 0.1595, 0.6115], ["C", 0.1663, 0.6653, 0.5994], ["C", 0.334, 0.0011, 0.5982], ["C", 0.1671, 0.1643, 0.5998], ["C", 0.3319, 0.4983, 0.6007], ["C", 0.4981, 0.8318, 0.5977], ["C", 0.502, 0.3325, 0.5992], ["C", 0.666, 0.664, 0.5977], ["C", 0.8324, 0.9959, 0.5978], ["C", 0.669, 0.1664, 0.5976], ["C", 0.8356, 0.5005, 0.5987], ["C", 0.0008, 0.8323, 0.5986], ["C", 0.9999, 0.3322, 0.6008], ["Si", 0.1664, 0.6662, 0.5568], ["Si", 0.3331, 0.0003, 0.5562], ["Si", 0.1668, 0.1661, 0.5569], ["Si", 0.3328, 0.4995, 0.5573], ["Si", 0.4994, 0.8328, 0.556], ["Si", 0.5002, 0.3331, 0.5567], ["Si", 0.6663, 0.666, 0.556], ["Si", 0.8332, 0.9989, 0.5561], ["Si", 0.667, 0.1666, 0.5559], ["Si", 0.8339, 0.5, 0.5563], ["Si", 0.0002, 0.8334, 0.5564], ["Si", 0.0003, 0.3336, 0.5572], ["C", 0.1667, 0.5, 0.5423], ["C", 0.3333, 0.8333, 0.5423], ["C", 0.1667, 1.0, 0.5423], ["C", 0.3333, 0.3333, 0.5423], ["C", 0.5, 0.6667, 0.5423], ["C", 0.5, 0.1667, 0.5423], ["C", 0.6667, 0.5, 0.5423], ["C", 0.8333, 0.8333, 0.5423], ["C", 0.6667, 1.0, 0.5423], ["C", 0.8333, 0.3333, 0.5423], ["C", 0.0, 0.6667, 0.5423], ["C", 0.0, 0.1667, 0.5423], ["Si", 0.1667, 0.5, 0.5], ["Si", 0.3333, 0.8333, 0.5], ["Si", 0.1667, 1.0, 0.5], ["Si", 0.3333, 0.3333, 0.5], ["Si", 0.5, 0.6667, 0.5], ["Si", 0.5, 0.1667, 0.5], ["Si", 0.6667, 0.5, 0.5], ["Si", 0.8333, 0.8333, 0.5], ["Si", 0.6667, 1.0, 0.5], ["Si", 0.8333, 0.3333, 0.5], ["Si", 0.0, 0.6667, 0.5], ["Si", 0.0, 0.1667, 0.5], ["C", 0.1667, 0.6667, 0.4859], ["C", 0.3333, 0.0, 0.4859], ["C", 0.1667, 0.1667, 0.4859], ["C", 0.3333, 0.5, 0.4859], ["C", 0.5, 0.8333, 0.4859], ["C", 0.5, 0.3333, 0.4859], ["C", 0.6667, 0.6667, 0.4859], ["C", 0.8333, 0.0, 0.4859], ["C", 0.6667, 0.1667, 0.4859], ["C", 0.8333, 0.5, 0.4859], ["C", 0.0, 0.8333, 0.4859], ["C", 0.0, 0.3333, 0.4859], ["Si", 0.1667, 0.6667, 0.4437], ["Si", 0.3333, 0.0, 0.4437], ["Si", 0.1667, 0.1667, 0.4437], ["Si", 0.3333, 0.5, 0.4437], ["Si", 0.5, 0.8333, 0.4437], ["Si", 0.5, 0.3333, 0.4437], ["Si", 0.6667, 0.6667, 0.4437], ["Si", 0.8333, 0.0, 0.4437], ["Si", 0.6667, 0.1667, 0.4437], ["Si", 0.8333, 0.5, 0.4437], ["Si", 0.0, 0.8333, 0.4437], ["Si", 0.0, 0.3333, 0.4437], ["C", 1.0, 0.5, 0.4298], ["C", 0.1667, 0.8333, 0.4298], ["C", 0.0, 0.0, 0.4298], ["C", 0.1667, 0.3333, 0.4298], ["C", 0.3333, 0.6667, 0.4298], ["C", 0.3333, 0.1667, 0.4298], ["C", 0.5, 0.5, 0.4298], ["C", 0.6667, 0.8333, 0.4298], ["C", 0.5, 1.0, 0.4298], ["C", 0.6667, 0.3333, 0.4298], ["C", 0.8333, 0.6667, 0.4298], ["C", 0.8333, 0.1667, 0.4298], ["Si", 1.0, 0.5, 0.3874], ["Si", 0.1667, 0.8333, 0.3874], ["Si", 0.0, 0.0, 0.3874], ["Si", 0.1667, 0.3333, 0.3874], ["Si", 0.3333, 0.6667, 0.3874], ["Si", 0.3333, 0.1667, 0.3874], ["Si", 0.5, 0.5, 0.3874], ["Si", 0.6667, 0.8333, 0.3874], ["Si", 0.5, 1.0, 0.3874], ["Si", 0.6667, 0.3333, 0.3874], ["Si", 0.8333, 0.6667, 0.3874], ["Si", 0.8333, 0.1667, 0.3874], ["C", 0.1667, 0.6667, 0.3733], ["C", 0.3333, 0.0, 0.3733], ["C", 0.1667, 0.1667, 0.3733], ["C", 0.3333, 0.5, 0.3733], ["C", 0.5, 0.8333, 0.3733], ["C", 0.5, 0.3333, 0.3733], ["C", 0.6667, 0.6667, 0.3733], ["C", 0.8333, 0.0, 0.3733], ["C", 0.6667, 0.1667, 0.3733], ["C", 0.8333, 0.5, 0.3733], ["C", 0.0, 0.8333, 0.3733], ["C", 0.0, 0.3333, 0.3733], ["H", 0.1667, 0.6667, 0.3494], ["H", 0.3333, 0.0, 0.3494], ["H", 0.1667, 0.1667, 0.3494], ["H", 0.3333, 0.5, 0.3494], ["H", 0.5, 0.8333, 0.3494], ["H", 0.5, 0.3333, 0.3494], ["H", 0.6667, 0.6667, 0.3494], ["H", 0.8333, 0.0, 0.3494], ["H", 0.6667, 0.1667, 0.3494], ["H", 0.8333, 0.5, 0.3494], ["H", 0.0, 0.8333, 0.3494], ["H", 0.0, 0.3333, 0.3494], ["Si", 0.0009, 0.4978, 0.9983], ["Si", 0.1671, 0.8381, 0.0004], ["Si", 0.9964, 0.0002, 0.9998], ["Si", 0.1668, 0.3342, 0.9991], ["Si", 0.3329, 0.6651, 0.9991], ["Si", 0.3315, 0.1686, 0.9997], ["Si", 0.5014, 0.5018, 0.0007], ["Si", 0.6649, 0.8309, 0.0012], ["Si", 0.4978, 0.0036, 0.9995], ["Si", 0.6642, 0.3353, 0.9993], ["Si", 0.835, 0.6707, 0.9999], ["Si", 0.8325, 0.1684, 0.0003], ["C", 0.1663, 0.6684, 0.0126], ["C", 0.3333, 0.0031, 0.0142], ["C", 0.1642, 0.1659, 0.0133], ["C", 0.3341, 0.4998, 0.0141], ["C", 0.4991, 0.8354, 0.0129], ["C", 0.4985, 0.3343, 0.0138], ["C", 0.6667, 0.6664, 0.0146], ["C", 0.8312, 0.9998, 0.0141], ["C", 0.6655, 0.169, 0.0137], ["C", 0.8338, 0.5017, 0.0124], ["C", 0.9997, 0.8357, 0.0141], ["C", 0.0004, 0.3335, 0.0143], ["Si", 0.1664, 0.6666, 0.0555], ["Si", 0.3334, 0.0006, 0.0563], ["Si", 0.1659, 0.1663, 0.0559], ["Si", 0.3332, 0.4996, 0.0561], ["Si", 0.4996, 0.8338, 0.0558], ["Si", 0.4995, 0.3333, 0.0562], ["Si", 0.6665, 0.6663, 0.0566], ["Si", 0.8332, 0.0001, 0.0564], ["Si", 0.6664, 0.1672, 0.056], ["Si", 0.8336, 0.5001, 0.0555], ["Si", 0.9999, 0.8338, 0.0563], ["Si", 0.0002, 0.3334, 0.0561], ["C", 0.1667, 0.5, 0.0702], ["C", 0.3333, 0.8333, 0.0702], ["C", 0.1667, 1.0, 0.0702], ["C", 0.3333, 0.3333, 0.0702], ["C", 0.5, 0.6667, 0.0702], ["C", 0.5, 0.1667, 0.0702], ["C", 0.6667, 0.5, 0.0702], ["C", 0.8333, 0.8333, 0.0702], ["C", 0.6667, 1.0, 0.0702], ["C", 0.8333, 0.3333, 0.0702], ["C", 0.0, 0.6667, 0.0702], ["C", 0.0, 0.1667, 0.0702], ["Si", 0.1667, 0.5, 0.1126], ["Si", 0.3333, 0.8333, 0.1126], ["Si", 0.1667, 1.0, 0.1126], ["Si", 0.3333, 0.3333, 0.1126], ["Si", 0.5, 0.6667, 0.1126], ["Si", 0.5, 0.1667, 0.1126], ["Si", 0.6667, 0.5, 0.1126], ["Si", 0.8333, 0.8333, 0.1126], ["Si", 0.6667, 1.0, 0.1126], ["Si", 0.8333, 0.3333, 0.1126], ["Si", 0.0, 0.6667, 0.1126], ["Si", 0.0, 0.1667, 0.1126], ["C", 0.1667, 0.6667, 0.1267], ["C", 0.3333, 0.0, 0.1267], ["C", 0.1667, 0.1667, 0.1267], ["C", 0.3333, 0.5, 0.1267], ["C", 0.5, 0.8333, 0.1267], ["C", 0.5, 0.3333, 0.1267], ["C", 0.6667, 0.6667, 0.1267], ["C", 0.8333, 0.0, 0.1267], ["C", 0.6667, 0.1667, 0.1267], ["C", 0.8333, 0.5, 0.1267], ["C", 0.0, 0.8333, 0.1267], ["C", 0.0, 0.3333, 0.1267], ["Si", 0.1667, 0.6667, 0.1688], ["Si", 0.3333, 0.0, 0.1688], ["Si", 0.1667, 0.1667, 0.1688], ["Si", 0.3333, 0.5, 0.1688], ["Si", 0.5, 0.8333, 0.1688], ["Si", 0.5, 0.3333, 0.1688], ["Si", 0.6667, 0.6667, 0.1688], ["Si", 0.8333, 0.0, 0.1688], ["Si", 0.6667, 0.1667, 0.1688], ["Si", 0.8333, 0.5, 0.1688], ["Si", 0.0, 0.8333, 0.1688], ["Si", 0.0, 0.3333, 0.1688], ["C", 1.0, 0.5, 0.1828], ["C", 0.1667, 0.8333, 0.1828], ["C", 0.0, 0.0, 0.1828], ["C", 0.1667, 0.3333, 0.1828], ["C", 0.3333, 0.6667, 0.1828], ["C", 0.3333, 0.1667, 0.1828], ["C", 0.5, 0.5, 0.1828], ["C", 0.6667, 0.8333, 0.1828], ["C", 0.5, 1.0, 0.1828], ["C", 0.6667, 0.3333, 0.1828], ["C", 0.8333, 0.6667, 0.1828], ["C", 0.8333, 0.1667, 0.1828], ["Si", 1.0, 0.5, 0.2251], ["Si", 0.1667, 0.8333, 0.2251], ["Si", 0.0, 0.0, 0.2251], ["Si", 0.1667, 0.3333, 0.2251], ["Si", 0.3333, 0.6667, 0.2251], ["Si", 0.3333, 0.1667, 0.2251], ["Si", 0.5, 0.5, 0.2251], ["Si", 0.6667, 0.8333, 0.2251], ["Si", 0.5, 1.0, 0.2251], ["Si", 0.6667, 0.3333, 0.2251], ["Si", 0.8333, 0.6667, 0.2251], ["Si", 0.8333, 0.1667, 0.2251], ["C", 0.1667, 0.6667, 0.2392], ["C", 0.3333, 0.0, 0.2392], ["C", 0.1667, 0.1667, 0.2392], ["C", 0.3333, 0.5, 0.2392], ["C", 0.5, 0.8333, 0.2392], ["C", 0.5, 0.3333, 0.2392], ["C", 0.6667, 0.6667, 0.2392], ["C", 0.8333, 0.0, 0.2392], ["C", 0.6667, 0.1667, 0.2392], ["C", 0.8333, 0.5, 0.2392], ["C", 0.0, 0.8333, 0.2392], ["C", 0.0, 0.3333, 0.2392], ["H", 0.1667, 0.6667, 0.2631], ["H", 0.3333, 0.0, 0.2631], ["H", 0.1667, 0.1667, 0.2631], ["H", 0.3333, 0.5, 0.2631], ["H", 0.5, 0.8333, 0.2631], ["H", 0.5, 0.3333, 0.2631], ["H", 0.6667, 0.6667, 0.2631], ["H", 0.8333, 0.0, 0.2631], ["H", 0.6667, 0.1667, 0.2631], ["H", 0.8333, 0.5, 0.2631], ["H", 0.0, 0.8333, 0.2631], ["H", 0.0, 0.3333, 0.2631], ["Al", 0.5147, 0.3557, 0.9339], ["Al", 0.4221, 0.1105, 0.8426], ["O", 0.1971, 0.7759, 0.7432], ["O", 0.2053, 0.5313, 0.7062], ["O", 0.8265, 0.8208, 0.9163], ["N", 0.926, 0.1099, 0.7032], ["N", 0.6782, 0.9976, 0.9146], ["Hf", 0.9322, 0.6422, 0.8224], ["O", 0.4888, 0.0193, 0.9627], ["O", 0.1583, 0.3053, 0.6517], ["Al", 0.8342, 0.0862, 0.8894], ["Al", 0.9958, 0.3254, 0.9437], ["N", 0.3649, 0.3806, 0.9128], ["O", 0.8465, 0.3479, 0.9119], ["O", 0.8907, 0.316, 0.8078], ["N", 0.9813, 0.6739, 0.6982], ["N", 0.6676, 0.0356, 0.8135], ["O", 0.3382, 0.6505, 0.9634], ["N", 0.6859, 0.3338, 0.6514], ["Al", 0.2961, 0.3043, 0.8215], ["N", 0.7548, 0.0778, 0.7547], ["Al", 0.5076, 0.9113, 0.8387], ["O", 0.6218, 0.6414, 0.8653], ["O", 0.4501, 0.9421, 0.7643], ["O", 0.9516, 0.9359, 0.753], ["N", 0.1286, 0.6252, 0.8106], ["Al", 0.1709, 0.6773, 0.9109], ["O", 0.6972, 0.3102, 0.7689], ["O", 0.9628, 0.0611, 0.811], ["Hf", 0.7728, 0.9192, 0.7326], ["Al", 0.585, 0.9103, 0.7795], ["O", 0.835, 0.6736, 0.6491], ["O", 0.998, 0.5154, 0.6519], ["O", 0.8155, 0.1315, 0.6483], ["O", 0.8052, 0.4313, 0.8541], ["O", 0.8387, 0.6957, 0.9634], ["Al", 0.7164, 0.247, 0.8425], ["O", 0.5068, 0.6735, 0.9181], ["N", 0.8302, 0.162, 0.9618], ["O", 0.2387, 0.2832, 0.7236], ["Al", 0.3325, 0.5107, 0.9407], ["O", 0.4672, 0.4622, 0.807], ["O", 0.4869, 0.3414, 0.7581], ["N", 0.1748, 0.8471, 0.6515], ["O", 0.2633, 0.0319, 0.7486], ["Hf", 0.2409, 0.8262, 0.7892], ["N", 0.6498, 0.8159, 0.6497], ["O", 0.1635, 0.9981, 0.9198], ["Al", 0.598, 0.3899, 0.7933], ["O", 0.643, 0.9531, 0.6952], ["N", 0.5194, 0.5009, 0.652], ["O", 0.3564, 0.174, 0.6519], ["Al", 0.6734, 0.6658, 0.6678], ["O", 0.678, 0.5164, 0.9173], ["Hf", 0.1155, 0.1596, 0.6839], ["Hf", 0.0506, 0.83, 0.7331], ["N", 0.1698, 0.337, 0.9605], ["Hf", 0.1659, 0.6611, 0.6828], ["Al", 0.4993, 0.8441, 0.6677], ["Al", 0.7908, 0.7845, 0.876], ["O", 0.6465, 0.3292, 0.9625], ["O", 0.7828, 0.7983, 0.6967], ["Al", 0.4707, 0.6171, 0.7873], ["O", 0.3228, 0.1972, 0.8464], ["O", 0.4668, 0.7623, 0.8065], ["O", 0.6777, 0.8232, 0.9641], ["Al", 0.5293, 0.3482, 0.6663], ["Hf", 0.6786, 0.1584, 0.6766], ["N", 0.1986, 0.4007, 0.8399], ["Al", 0.8109, 0.9709, 0.67], ["Hf", 0.1842, 0.1975, 0.9277], ["N", 0.4211, 0.7537, 0.8677], ["O", 0.5662, 0.097, 0.8624], ["Hf", 0.0633, 0.3888, 0.875], ["O", 0.3314, 0.1734, 0.9623], ["N", 0.8077, 0.3239, 0.707], ["Al", 0.4917, 0.8354, 0.9062], ["Al", 0.84, 0.4875, 0.6794], ["O", 0.8975, 0.7144, 0.8625], ["Al", 0.0492, 0.002, 0.7887], ["Al", 0.7471, 0.1915, 0.7845], ["Al", 0.8324, 0.0589, 0.8311], ["O", 0.3521, 0.8568, 0.6958], ["N", 0.0547, 0.8323, 0.7951], ["Al", 0.3266, 0.0034, 0.9384], ["O", 0.861, 0.2053, 0.8585], ["N", 0.9823, 0.9841, 0.6523], ["Al", 0.0073, 0.8394, 0.9395], ["O", 0.7618, 0.5551, 0.7985], ["N", 0.0095, 0.2107, 0.9084], ["Hf", 0.6266, 0.3195, 0.7281], ["O", 0.1263, 0.9716, 0.6982], ["O", 0.2137, 0.192, 0.7876], ["N", 0.333, 0.9124, 0.8314], ["N", 0.5004, 0.003, 0.6493], ["Al", 0.2084, 0.4299, 0.7355], ["O", 0.5718, 0.2503, 0.8195], ["O", 0.2051, 0.5211, 0.9121], ["O", 0.3333, 0.8484, 0.9176], ["Al", 0.3744, 0.9622, 0.7306], ["Al", 0.3031, 0.2136, 0.7529], ["Hf", 0.6645, 0.1769, 0.9333], ["Al", 0.0062, 0.8289, 0.6691], ["Al", 0.2421, 0.7177, 0.8484], ["O", 0.3377, 0.6885, 0.6506], ["Al", 0.6767, 0.6689, 0.9398], ["O", 0.8107, 0.949, 0.8633], ["O", 0.0155, 0.6924, 0.9202], ["O", 0.035, 0.3466, 0.7533], ["Hf", 0.1022, 0.431, 0.7985], ["Hf", 0.8567, 0.5361, 0.8935], ["O", 0.4841, 0.1774, 0.919], ["Al", 0.3461, 0.0024, 0.6697], ["O", 0.0027, 0.4774, 0.9624], ["O", 0.5152, 0.5099, 0.9626], ["N", 0.0871, 0.5983, 0.873], ["O", 0.6601, 0.4718, 0.6969], ["Al", 0.8052, 0.9854, 0.9451], ["O", 0.6089, 0.7655, 0.7617], ["O", 0.2963, 0.5136, 0.7699], ["N", 0.4847, 0.1394, 0.7037], ["Al", 0.8888, 0.2291, 0.7288], ["O", 0.9789, 0.9926, 0.9615], ["O", 0.1677, 0.8657, 0.9641], ["Hf", 0.4295, 0.5576, 0.8778]]}, "definitions": "The barrier for holes is the channel's valence edge less the insulator's, and that for electrons is the insulator's conduction edge less the channel's. By our own rule, the glass's valence edge passes over one filled level for every 20 anions, which in oxides usually puts it 0.2 to 0.7 eV under the highest, and with nitrogen can put it further. Its conduction edge passes over up to as many empty levels that are spread over fewer than ten atoms.", "run_times": ["r²SCAN and HSE06 on the channel's crystal (8 atoms): 8 s on 16 vCPUs (Intel Xeon).", "melt, quench and vibrations of the glass with PET-MAD, 6 runs (122 atoms): 1,788 to 2,610 s each on 4 vCPUs (AMD EPYC, Intel Xeon).", "r²SCAN relaxation of the glass in the DFT code, 6 runs (122 atoms): 153 to 693 s each on 16 vCPUs (AMD EPYC).", "levels of the glass in the DFT code, once with HSE06 and twice with dielectric-dependent PBE0, 6 runs (122 atoms): 315 to 506 s each on 16 vCPUs (AMD EPYC).", "melt and quench of the insulator on the channel with PET-MAD, 10 runs (293 atoms): 1,330 to 4,044 s each on 16 vCPUs (AMD EPYC).", "r²SCAN relaxation of the stack in the DFT code, 10 runs (389 atoms): 214 to 770 s each on 16 vCPUs (AMD EPYC, Intel Xeon)."]}